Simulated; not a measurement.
{"formula": "Sr3Pt2Sn2", "space_group": "Pbcm", "property": "plasma frequency and Fermi velocity", "method": {"name": "r²SCAN", "program": "The DFT code and BoltzTraP2 26.3.1", "known_error": "In our tests on 28 metals, its plasma frequencies missed the measured ones by 13% in the median and were mostly too high, most of all in the magnets Fe and FeSn, at 1.7 and 2.6 times the measured."}, "notes": ["BoltzTraP2 interpolated the bands from 2387 irreducible k-points. The sums over the Fermi surface are at 300 K, without spin–orbit coupling. The plasma frequency is Drude's, unscreened. All electrons are taken to have one mean free path λ, which isn't calculated. Correlations that make electrons heavier are left out."], "structure": {"cell": {"a": 6.122, "b": 8.852, "c": 14.246}, "sites": [["Sr", "4d", 0.1458, 0.2506, 0.25], ["Sr", "8e", 0.3534, 0.6072, 0.0987], ["Pt", "8e", 0.1154, 0.5331, 0.588], ["Sn", "4c", 0.1343, 0.25, 0], ["Sn", "4d", 0.3393, 0.9036, 0.25]], "relaxed_in": "r²SCAN", "starting_structure": "a calculated one from the Alexandria database"}, "values": {"plasma_frequency_eV": 1.9, "rms_fermi_velocity_1e5_m_per_s": 3.15, "resistivity_times_mean_free_path_1e-16_ohm_m2": 46.6, "lowest_plasma_frequency_eV": 1.01, "highest_plasma_frequency_eV": 2.68, "resistivity_times_mean_free_path_along_best_axis_1e-16_ohm_m2": 26.5, "resistivity_times_mean_free_path_along_worst_axis_1e-16_ohm_m2": 120}, "ground_state": {"method": "r²SCAN", "program": "dft", "energy_above_hull_meV_per_atom": 0, "magnetic_order": "none"}, "notes_on_the_results": {"notes": ["The plasma frequency is 2.68 eV along b, 1.62 along c and 1.01 along a, with a root mean square of 1.90. On their own k-mesh, these sums have 0.39 states per eV and atom at the Fermi level.", "The resistivity times λ is 26.5 × 10⁻¹⁶ Ω m² along b, 54.3 along c and 120 along a, with a harmonic mean of 46.6."]}, "run_times": {"this_property": ["r²SCAN single point with band energies, 15 runs (28 atoms, 60 k-points): from 52 s (bands at 28 k-points) to 5.8 min (bands at 596 k-points) on 16 vCPUs (Intel Xeon), summing to 55 min.", "BoltzTraP2, band interpolation and Boltzmann transport, 6 runs (28 atoms, 8 bands): from 2 s (28 irreducible k-points) to 34 s (2,387 irreducible k-points) on 4 vCPUs, summing to 51 s.", "Together these used 15 vCPU-hours."]}}